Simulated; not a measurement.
{"formula": "CuAlGeS4", "space_group": "I-4", "property": "point defect", "of": {"defect": "Al on Ge's site"}, "method": {"name": "r²SCAN supercell at one k-point, searched from several starting structures in PBEsol, corrected for its size, and set against HSE06's band edges", "program": "VASP 6.6.1, with our DFT code for the band edges and the permittivity, and pydefect 0.10.1 for the correction", "known_error": "This sort of defect wasn't checked systematically, but donors' levels deeper than 0.1 eV were 0.4 eV from measured ones on average, and anion vacancies' 0.6 eV, and localised holes were up to 0.8 eV too deep; formation energies were 0.5 eV off for Schottky and Frenkel pairs, nearly all in halides, and a like calculation of neutral oxygen vacancies was 0.8 eV off."}, "notes": ["Charges from +1 to −1 were calculated, in a supercell of 56 atoms whose images lie 10.7 Å apart. There, at one mean-value k-point, away from Γ, VASP relaxed ten defect structures with PBEsol, and then, with r²SCAN, the best at each charge that the defect held. A relaxation stops, often at its first step in the second functional, once it is predicted to gain under 4 meV more in the first or 8 meV in the second, and that gain is counted. One that runs out of steps may have up to 50 meV left. The size correction (after Kumagai and Oba) uses a static permittivity of 7.8 to 9.2 by axis.", "The remaining notes are on the crystal's structure and ground state.", "r²SCAN puts Cu's and Ag's filled d levels too high, so such a compound's gap is typically 0.6 to 1.1 eV too narrow, and can close."], "caution": "Some of these results are doubtful; see the notes after them.", "structure": {"cell": {"a": 5.338, "c": 10.031}, "sites": [["Cu", "2a", 0, 0, 0], ["Al", "2b", 0, 0, 0.5], ["Ge", "2c", 0, 0.5, 0.25], ["S", "8g", 0.2452, 0.2498, 0.3719]], "relaxed_in": "r²SCAN", "starting_structure": "a calculated one, made by putting other elements into a structure from the Materials Project or the Crystallography Open Database and relaxing it with the learned potential PET-OMat"}, "values": {"host_band_gap_eV": 2.97, "stable_charges": [0, -1], "further_charges_may_be_stable": true, "transition_levels": [{"charges": "0/-1", "above_valence_band_eV": 0.65, "below_conduction_band_eV": 2.33, "kind": "hole localised at the defect"}], "formation_energy_with_fermi_level_at_valence_band_top_eV": {"0": 0.8, "-1": 1.44}, "formation_energy_with_fermi_level_in_mid_gap_eV": -0.04, "growth_for_these_energies": {"favours_the_defect": "most", "chemical_potentials_from_elements_at_0_K_eV": {"Al": -3.09, "Ge": -1.13}, "in_equilibrium_with": ["solid GeS₂ from the Materials Project", "solid CuAl₅S₈ from the Materials Project", "solid Cu₃GeS₄ from Alexandria"]}, "opposite_growth": {"chemical_potentials_from_elements_at_0_K_eV": {"Al": -2.33, "Ge": 0.0}, "in_equilibrium_with": ["elemental Ge", "solid GeS₂ from the Materials Project", "solid Cu₅Ge₂S₇ (structure by analogy)"], "adds_to_formation_energy_eV": 0.36}, "unpaired_electrons": {"0": 1, "-1": 0}, "capture_of_a_carrier": {"charge_before": 0, "captures": "electron", "zero_phonon_line_eV": 2.33, "relaxation_energy_eV": 0.21, "mean_phonon_energy_meV": 38, "huang_rhys_factor": 5.5, "classical_barrier_to_nonradiative_capture_eV": 5.42, "emission_peak_if_radiative_eV": 2.12, "emission_width_at_300_K_eV": 0.26}}, "ground_state": {"method": "r²SCAN", "program": "our DFT code", "energy_above_hull_meV_per_atom": 0, "magnetic_order": "none"}, "notes_on_the_results": {"notes": ["Aligned by the mean electrostatic potential, HSE06's valence-band top lies 0.67 eV below r²SCAN's, and its conduction-band bottom 0.23 eV above r²SCAN's, whose gap is 2.08 eV with the supercell's settings. Unless it is said below, a deep level stays put while those edges move, so its depth changes by that edge's shift.", "At the level (0/−1) the hole is localised on a single Cu (one with 4 S neighbours). Its energy is taken from the orbital that it empties, in the distorted cell with that orbital filled, since r²SCAN would spread it out, and moves with the valence-band top from r²SCAN to HSE06. It isn't known whether the defect can turn positive, since no starting structure put a second hole into the first one's distortion.", "At a charge of −1, it has 4 S at 2.24 Å, where Ge had 4 S at 2.23 Å. At a charge of 0 the defect has the localised hole. 66% of its orbital is on one Cu, with 10% on one S nearby. The Cu's 4 bonds to S, of 2.28 to 2.31 Å, change by between −0.04 and +0.03 Å.", "At a charge of 0 the defect can capture an electron from the conduction-band bottom, which frees 2.33 eV. The atoms then move, by 1.7 amu^½ Å in mass-weighted distance, and give 0.21 eV to phonons, so the emission peaks at 2.12 eV. Of that relaxation, 0.08 eV is the correction for the cell's size, mostly for the ions' polarisation beyond it. The motion and its forces are only those within the cell. By the forces that set off that motion, the phonons' mean energy is 38 meV, and so the Huang–Rhys factor is 5.5. That makes the band 0.21 eV wide at half its height in the cold, and 0.26 eV at 300 K. The two states' parabolas cross 5.4 eV up, which is the classical barrier to capture without light. Any error in HSE06's gap passes into these energies. Stiff modes rule the phonons' mean energy, so the Huang–Rhys factor is a lower bound. The electron is taken from its band's edge, though by this method it first traps itself in this crystal, by perhaps 0.16 eV, which would lower the zero-phonon line by as much. In our tests in GaN, this method's emission peaks were 0.15 to 0.9 eV too low.", "With the Fermi level at the valence-band top, the formation energy is 2.16 eV at a charge of +1. By these runs that charge is never stable, and in a larger cell the defect may not keep it.", "With the Fermi level less than 1.53 eV below the conduction-band bottom its energy is below zero, so it would form until it had pushed the Fermi level back.", "Only the nearest neighbours are listed, so longer bonds may be left out. HSE06 often makes so wide a gap too narrow, by a few tenths of an eV or, in the widest, by over 2 eV, so levels may lie further from one edge or both than is given, and one just inside the true gap may be missed. The edges' error also passes into the formation energies of charged states, and of those with a shallow or localised carrier."]}, "run_times": {"this_property": ["Our DFT code, r²SCAN single point (7 atoms, 75 k-points): 5 s on 4 vCPUs (AMD EPYC).", "Our DFT code, HSE06 single point with band energies (7 atoms, 75 k-points, bands at 5 k-points): 46 s on 16 vCPUs (AMD EPYC).", "Our DFT code, r²SCAN single point with band energies (7 atoms, 128 k-points, bands at 4 k-points): 8 s on 4 vCPUs (Intel Xeon).", "Our DFT code, r²SCAN DFPT Γ-point phonons, permittivity and Born charges with their ground state (7 atoms, 5×5×5 k-mesh, further k-points of its own for the field's response): 20 s on 16 vCPUs (AMD EPYC).", "pydefect, finite-size charge corrections, 13 runs: 2 to 3 s each on 4 vCPUs (AMD EPYC), summing to 32 s.", "Its runs, timed or not, include those on the perfect crystal, and any on an element, but not those behind its hull of competing phases."]}}